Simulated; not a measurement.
{"capacitor": "A film of polar (Pca2₁) Hf₀.₅Zr₀.₅O₂ (111), 6 cation planes thick, at the polar bulk's lattice, between Ru(0001) electrodes, with La in place of all the outermost cations and 1/2 O removed for each outermost cation at the top face", "model": "It's a periodic stack at 0 K, which starts as one domain with abrupt, coherent interfaces, though the search may move their outermost anions. One slab of the electrode joins the film's top to the next image's bottom, which shorts the capacitor. The cell's area is 45.3 Å², each plane has 4 of the film's cations, and the electrodes are strained onto it. The alloy is one ordered arrangement, with the same composition in every layer, so its gap can differ from a random alloy's. Unless a change is named, the film starts stoichiometric, with each face ending in a whole plane of O, one for each outermost cation. Its polar axis is at about 55° to its normal. Polarisation is counted from the cubic fluorite's, with every O kept between its two planes of cations.", "method": "Plane-wave PAW DFT in VASP 6.6.1 at 520 eV, with 4 irreducible k-points, Gaussian smearing of 0.15 eV and no spin. For each face the learned potential PET-MAD proposed structures, from a basin-hopping search of the registry and the outermost atoms' places, at one orientation of the electrode. Where it found several low ones, they were ranked by three DFT steps each, in a film of 4 cation planes whose middle was held as in the bulk. The whole stack's atoms and its third cell vector were then relaxed in r²SCAN+rVV10, with PET-MAD proposing the steps. Every other method is a single point on that structure. A barrier is the distance from the Fermi level to the film's band edge, extrapolated to its outermost cations along the straight line of the electrostatic potential at its middle's atoms, whose slope is the field. In a polar (001) fluorite that line is fitted with a tail from each face, which falls to 31% a plane, so its field is the one that the middle would have without the faces' distortions. r²SCAN+rVV10's edges are those of a crystal that repeats the film's middle, on a Γ-centred mesh and without spin–orbit coupling. Each other method's edges are those, moved by its difference from r²SCAN+rVV10 in the bulk. r²SCAN+rVV10, PBEsol, LDA and RPBE, whose gaps are too small, are each self-consistent in the whole stack, as is TASK, whose gap is wider. The values with HSE06's edges keep r²SCAN+rVV10's potential and Fermi level in the stack. The polarisation is the Berry phase of the crystal that repeats the middle, and the displacement field adds the electrons' response to the film's field, by PBEsol's optical permittivity. A layer's offset is null where it lacks a fifth or more of the bulk's anions. A contact is a pair within 1.2 times the sum of its covalent radii, and isn't a bond where anions lie between two metals.", "known_errors": "These ideal interfaces miss our marks against measured ones, which are rough, oxidised and full of defects. Our 52 barriers with HSE06's edges are a mean of 0.6 eV (28%) off, counting three that we couldn't calculate as wholly wrong, and their changes between electrodes 0.47 eV (94%), with 71% of signs right. In GaN the Fermi level always came out too near the valence band, by up to 1.2 eV. In our own tests, HSE06 in the whole stack differed from its edges alone by a mean of 0.15 eV, and by up to 0.7 (25%). An electrode twice as thick moved two stacks' barriers by up to 0.07 eV (3%), and Quantum ESPRESSO matched VASP's PBEsol barriers to a mean of 0.01 eV (under 1%). The barriers' changes on switching also miss our mark. Eight are a mean of 0.7 eV (130%) from measured ones, which is worse than guessing no change. SrRuO₃'s screening length on BaTiO₃ is 2.1 and 3.4 times two measured ones. An electrode twice as thick moved two stacks' changes by 0.05 eV (14 and 10%). The four built-in voltages that we checked against measurements were a mean of 1.3 V (about 190%) off, and two had the wrong sign. These energies have no measured values to be checked against. Faces of nearly the same energy can have very different barriers, and the search can miss a lower one. Between HfO₂, Hf₀.₅Zr₀.₅O₂ and ZrO₂ on one electrode, beyond the usual shift between those films, 30% of the barriers differed by over 0.25 eV (14% of their mean), and the worst by 2.5 eV, which can reverse the change on switching. So such a difference may come from the face that was found, and not from the film or electrode.", "the_film's_bulk": {"lattice": "stress-free", "atoms_in_its_cell": 12, "that_cell's_r²SCAN+rVV10_edges_A": [5.245, 5.035, 5.057], "angles_deg": [90.0, 90.0, 90.0], "gaps_eV": {"r²SCAN+rVV10": 4.59, "PBEsol": 4.03, "LDA": 3.97, "RPBE": 4.14, "TASK": 5.33, "HSE06": 5.75}, "the_polar_phase's_r²SCAN+rVV10_polarisation_across_the_film_uC_per_cm2": 31.9, "its_PBEsol_optical_permittivity": 5.31}, "the_electrodes": {"crystal": "hcp Ru", "face": "Ru(0001)", "r²SCAN+rVV10_bulk_a_b_c_A": [2.699, 2.699, 4.255], "principal_strains_to_fit_the_film_percent": [2.6, -0.1], "atomic_planes": 6, "atoms_in_its_first_plane": {"Ru": 7}}, "on_switching": {"about": "Each polarity has its own lowest interfaces, so these include any change in their bonding or registry, which a real electrode may not follow. The effective screening length is ε₀ times the barrier's change over the displacement field's, and is negative where that bonding outweighs the imperfect screening.", "the_bottom_electrode": {"electron_barrier_with_the_polarisation_pointing_away_less_towards_it_eV": {"the_methods_agree_in_sign": "yes", "PBEsol_on_a_finer_k-mesh": -0.18}}, "the_top_electrode": {"electron_barrier_with_the_polarisation_pointing_away_less_towards_it_eV": {"the_methods_agree_in_sign": "yes"}}, "built-in_voltage_as_the_top's_electron_barrier_less_the_bottom's_interpolated_to_no_displacement_field_V": {"the_methods_agree_in_sign": "yes"}, "mean_of_the_two_electron_barriers_upwards_less_downwards_eV": {"r²SCAN+rVV10": -0.24, "PBEsol": -0.22, "LDA": -0.22, "RPBE": -0.22, "the_methods_agree_in_sign": "yes"}, "energy_polarised_upwards_less_downwards_J_per_m2": {"r²SCAN+rVV10": -0.19, "PBEsol": -0.16, "LDA": -0.18, "RPBE": -0.18, "the_methods_agree_in_sign": "yes", "PBEsol_on_a_finer_k-mesh": -0.16}, "r²SCAN+rVV10_voltage_on_the_top_electrode_that_would_make_both_equally_stable_to_first_order_V": 0.28}, "what_the_change_does": {"about": "These are against the same capacitor with no change. The changed face was searched afresh, so they include any change in its reconstruction or registry, which can outweigh a small change's own effect.", "without_the_change": "It stays polar, with 109% of the bulk's polarisation across its middle.", "polarised_upwards": {"outcome": "It stays polar, with 116% of the bulk's polarisation across its middle.", "shift_of_the_top's_electron_barrier_eV": {"r²SCAN+rVV10": 0.17, "PBEsol": 0.19, "LDA": 0.17, "RPBE": 0.2, "the_methods_agree_in_sign": "yes"}}, "polarised_downwards": {"outcome": "It stays polar, with 89% of the bulk's polarisation across its middle.", "shift_of_the_top's_electron_barrier_eV": {"the_methods_agree_in_sign": "yes"}}}, "polarised_upwards": {"outcome": "It stays polar, with 116% of the bulk's polarisation across its middle.", "between_the_outermost_cation_planes_A": 15.0, "barriers_at_the_bottom_and_top_eV": {"HSE06's edges on r²SCAN+rVV10's line-up": {"for_electrons": [2.17, 2.62], "for_holes": [3.5, 3.06]}, "r²SCAN+rVV10": {"for_electrons": [1.75, 2.2], "for_holes": [2.77, 2.32]}, "PBEsol": {"for_electrons": [1.5, 1.94], "for_holes": [2.45, 2.01]}, "LDA": {"for_electrons": [1.44, 1.86], "for_holes": [2.45, 2.04]}, "RPBE": {"for_electrons": [1.56, 2.01], "for_holes": [2.5, 2.05]}, "PBEsol_on_a_finer_k-mesh": {"for_electrons": [1.5, 1.94], "for_holes": [2.44, 2.01]}}, "upward_field_in_the_film_MV_per_cm": {"r²SCAN+rVV10": 3.0, "PBEsol": 2.9, "LDA": 2.8, "RPBE": 3.0}, "r²SCAN+rVV10_in_the_middle": {"upward_polarisation_of_its_structure_at_no_field_uC_per_cm2": 36.9, "upward_displacement_field_uC_per_cm2": 38.3, "strain_across_the_film_percent": 0.1}, "r²SCAN+rVV10_cation_planes_from_the_bottom": {"height_A": [0.0, 2.96, 5.92, 8.87, 11.83, 15.0], "cations'_offset_above_their_layer's_anions_A": [0.16, 0.19, 0.18, 0.17, 0.19, null], "that_offset_in_the_bulk_A": [0.17, 0.17, 0.17, 0.17, 0.17, 0.17], "states_at_the_Fermi_level_per_eV_and_cation": [0.088, 0.0052, 0.00025, 0.00018, 0.0023, 0.092], "cations'_mean_Bader_charge_e": [2.57, 2.67, 2.67, 2.67, 2.67, 1.94]}, "r²SCAN+rVV10_interfaces": {"bottom": {"outermost_cations_to_the_electrode's_first_plane_A": 2.89, "that_plane's_buckling_A": 0.15, "outermost_non-metals'_heights_beyond_those_cations_A": {"O": [0.73, 0.79, 0.83, 0.98]}, "contacts_from_the_film_to_the_electrode": [{"pair": "O–Ru", "per_nm2": 11.0, "shortest_and_mean_A": [1.98, 2.18]}, {"pair": "Zr–Ru", "per_nm2": 17.7, "shortest_and_mean_A": [2.97, 3.45]}, {"pair": "Hf–Ru", "per_nm2": 15.5, "shortest_and_mean_A": [3.0, 3.43]}], "Bader_charge_of_the_electrode's_nearer_half_e_per_nm2": 1.36, "outermost_non-metals'_mean_Bader_charges_e": {"O": -1.24}, "search": "Of 192 structures relaxed on PET-MAD, no other was distinct and low enough to try in DFT."}, "top": {"outermost_cations_to_the_electrode's_first_plane_A": 3.01, "that_plane's_buckling_A": 0.08, "outermost_non-metals'_heights_beyond_those_cations_A": {"O": [0.91, 1.22]}, "contacts_from_the_film_to_the_electrode": [{"pair": "O–Ru", "per_nm2": 6.6, "shortest_and_mean_A": [2.06, 2.16]}, {"pair": "La–Ru", "per_nm2": 39.8, "shortest_and_mean_A": [3.03, 3.69]}], "the_film_is_reconstructed_here": "Its atoms under the outermost cations lie up to 0.5 Å from the bulk's sites.", "Bader_charge_of_the_electrode's_nearer_half_e_per_nm2": -1.14, "outermost_non-metals'_mean_Bader_charges_e": {"O": -1.24}, "search": "PET-MAD relaxed 192 structures, and DFT tried 4. In J/m² over the chosen one they had 0.02, 0.00, 0.00, 0.07 in r²SCAN+rVV10, roughly, and -0.02, -0.00, 0.00, 0.05 on PET-MAD."}}, "r²SCAN+rVV10_structure": {"formula": "O46Hf10Zr10La4Ru42", "cell_A": [[-3.486, 6.227, 0.0], [-7.27, 0.0, 0.0], [-1.8, 1.758, 31.323]], "only_these_atoms_are_printed": "those from 0.7 Å inside the outermost cations' planes to 3.7 Å outside", "atoms_x_y_z_A": "Ru -7.84 4.69 -2.95; Ru -5.80 2.94 -2.95; Ru -3.78 1.14 -2.93; Ru -6.32 0.36 -2.91; Ru -1.17 2.00 -2.88; Ru -3.26 3.82 -2.84; Ru -5.31 5.58 -2.81; O -7.81 4.46 -0.98; O -1.07 1.63 -0.83; O -5.64 1.08 -0.79; O -3.28 4.19 -0.73; O -5.46 5.35 -0.43; Hf -3.53 6.20 -0.10; Zr -5.19 3.19 -0.06; Zr -7.34 6.22 -0.03; Hf -8.94 3.24 0.20; O -3.51 2.01 0.53; La -2.96 4.67 14.85; La -1.51 1.35 15.01; La -6.67 4.25 15.08; La -4.97 1.43 15.09; O -8.63 3.44 15.92; O -6.88 0.41 16.22; Ru -8.69 3.52 17.98; Ru -4.06 2.65 17.98; Ru -6.64 1.68 17.99; Ru -3.48 5.38 18.01; Ru -6.00 4.45 18.03; Ru -8.03 6.22 18.03; Ru -2.10 0.83 18.06"}}, "polarised_downwards": {"outcome": "It stays polar, with 89% of the bulk's polarisation across its middle.", "between_the_outermost_cation_planes_A": 14.96, "barriers_at_the_bottom_and_top_eV": {"HSE06's edges on r²SCAN+rVV10's line-up": {"for_electrons": [2.4, 2.87], "for_holes": [3.32, 2.84]}, "r²SCAN+rVV10": {"for_electrons": [1.97, 2.45], "for_holes": [2.59, 2.11]}, "PBEsol": {"for_electrons": [1.69, 2.18], "for_holes": [2.3, 1.81]}, "LDA": {"for_electrons": [1.63, 2.11], "for_holes": [2.3, 1.83]}, "RPBE": {"for_electrons": [1.75, 2.25], "for_holes": [2.35, 1.85]}, "TASK": {"for_electrons": [2.34, 2.84], "for_holes": [2.95, 2.45]}, "PBEsol_on_a_finer_k-mesh": {"for_electrons": [1.69, 2.18], "for_holes": [2.3, 1.81]}}, "r²SCAN+rVV10_in_the_middle": {"upward_polarisation_of_its_structure_at_no_field_uC_per_cm2": -28.4, "upward_displacement_field_uC_per_cm2": -26.9, "strain_across_the_film_percent": 0.0}, "r²SCAN+rVV10_cation_planes_from_the_bottom": {"height_A": [0.0, 2.93, 5.88, 8.83, 11.78, 14.96], "cations'_offset_above_their_layer's_anions_A": [-0.2, -0.16, -0.16, -0.16, -0.15, null], "that_offset_in_the_bulk_A": [-0.17, -0.17, -0.17, -0.17, -0.17, -0.17], "states_at_the_Fermi_level_per_eV_and_cation": [0.12, 0.0057, 0.00031, 8.7e-05, 0.0013, 0.058], "nearest_phase_of_each_layer": ["polar downwards, but distorted", "polar downwards", "polar downwards", "polar downwards", "polar downwards", null], "cations'_mean_Bader_charge_e": [2.53, 2.67, 2.67, 2.67, 2.67, 1.97]}, "r²SCAN+rVV10_interfaces": {"bottom": {"outermost_cations_to_the_electrode's_first_plane_A": 2.82, "that_plane's_buckling_A": 0.17, "outermost_non-metals'_heights_beyond_those_cations_A": {"O": [-0.25, 0.67, 0.77, 0.81]}, "contacts_from_the_film_to_the_electrode": [{"pair": "O–Ru", "per_nm2": 6.6, "shortest_and_mean_A": [2.04, 2.08]}, {"pair": "Zr–Ru", "per_nm2": 17.7, "shortest_and_mean_A": [2.97, 3.42]}, {"pair": "Hf–Ru", "per_nm2": 13.3, "shortest_and_mean_A": [3.01, 3.31]}], "Bader_charge_of_the_electrode's_nearer_half_e_per_nm2": -0.63, "outermost_non-metals'_mean_Bader_charges_e": {"O": -1.27}, "search": "PET-MAD relaxed 192 structures, and DFT tried 4. In J/m² over the chosen one they had 0.00, 0.05, 0.06, 0.30 in r²SCAN+rVV10, roughly, and 0.00, 0.02, 0.09, 0.31 on PET-MAD."}, "top": {"outermost_cations_to_the_electrode's_first_plane_A": 3.07, "that_plane's_buckling_A": 0.19, "outermost_non-metals'_heights_beyond_those_cations_A": {"O": [1.27, 1.5]}, "contacts_from_the_film_to_the_electrode": [{"pair": "O–Ru", "per_nm2": 13.3, "shortest_and_mean_A": [2.12, 2.2]}, {"pair": "La–Ru", "per_nm2": 37.6, "shortest_and_mean_A": [3.19, 3.68]}], "the_film_is_reconstructed_here": "Its atoms under the outermost cations lie up to 1.1 Å from the bulk's sites.", "Bader_charge_of_the_electrode's_nearer_half_e_per_nm2": 0.78, "outermost_non-metals'_mean_Bader_charges_e": {"O": -1.2}, "search": "PET-MAD relaxed 192 structures, and DFT tried 4. In J/m² over the chosen one they had 0.00, 0.04, 0.05, 0.33 in r²SCAN+rVV10, roughly, and 0.00, 0.04, 0.04, 0.19 on PET-MAD."}}, "r²SCAN+rVV10_structure": {"formula": "O46La4Hf10Zr10Ru42", "cell_A": [[-3.486, 6.227, 0.0], [-7.27, 0.0, 0.0], [1.387, 0.985, 31.281]], "only_these_atoms_are_printed": "those from 0.7 Å inside the outermost cations' planes to 3.7 Å outside", "atoms_x_y_z_A": "Ru -8.12 2.17 -2.90; Ru -6.03 0.42 -2.86; Ru -2.84 3.91 -2.84; Ru -5.46 3.01 -2.83; Ru -3.40 1.31 -2.82; Ru -7.57 4.85 -2.79; Ru -4.78 5.82 -2.73; O -5.70 2.84 -0.81; O -7.77 4.56 -0.77; O -4.21 6.09 -0.67; Hf -5.86 4.86 -0.09; Zr -9.67 4.93 -0.06; Zr -7.51 1.95 0.00; Hf -4.02 1.97 0.15; O -2.12 2.71 0.25; O -5.72 0.73 0.55; La -1.87 2.94 14.87; La -3.76 5.75 14.98; La -3.78 0.00 14.99; La -5.70 2.83 15.00; O -5.79 0.63 15.87; O -5.68 4.94 16.23; O -3.67 2.47 16.46; Ru -7.11 4.63 17.96; Ru -5.75 0.25 17.96; Ru -7.77 2.01 18.02; Ru -4.65 5.55 18.03; Ru -2.56 3.75 18.03; Ru -3.09 1.20 18.07; Ru -5.07 2.87 18.14"}}, "run_times": ["r²SCAN+rVV10 relaxation of the film's bulk crystal in VASP (12 atoms): 830 s on 32 vCPUs (AMD EPYC).", "r²SCAN+rVV10, PBEsol, LDA, RPBE, TASK band edges of the film's bulk crystal in VASP (12 atoms): 117 s on 32 vCPUs (AMD EPYC).", "HSE06 band edges of the film's bulk crystal in VASP (12 atoms): 3,415 s on 32 vCPUs (AMD EPYC).", "r²SCAN+rVV10 Berry phases and PBEsol optical permittivity of the film's bulk crystal in VASP (12 atoms): 938 s on 32 vCPUs (AMD EPYC).", "r²SCAN+rVV10 relaxation of an electrode's bulk crystal in VASP (2 atoms): 217 s on 16 vCPUs (AMD EPYC).", "search for an interface's structure with the learned potential PET-MAD, 4 runs (76 to 78 atoms): 344 to 485 s each on 32 vCPUs (AMD EPYC).", "first relaxation of a capacitor with the learned potential PET-MAD, 15 runs (88 to 114 atoms): 10 to 49 s each on 8 vCPUs (AMD EPYC, Intel Xeon).", "r²SCAN+rVV10 relaxation of a capacitor in VASP, with steps from PET-MAD, 15 runs (88 to 114 atoms): 1,007 to 3,902 s each on 32 vCPUs (AMD EPYC, Intel Xeon).", "r²SCAN+rVV10 single point of a capacitor in VASP, with Bader charges by critic2, 3 runs (112 to 114 atoms): 701 to 1,529 s each on 32 vCPUs (AMD EPYC, Intel Xeon).", "PBEsol, LDA, RPBE single points of a capacitor in VASP, 3 runs (112 to 114 atoms): 815 to 1,350 s each on 32 vCPUs (AMD EPYC).", "PBEsol single point of a capacitor in VASP, 3 runs (112 to 114 atoms): 1,166 to 1,655 s each on 32 vCPUs (AMD EPYC).", "r²SCAN+rVV10 single point of a capacitor with spin in VASP, 3 runs (112 to 114 atoms): 1,820 to 2,275 s each on 32 vCPUs (AMD EPYC, Intel Xeon).", "single points of a capacitor in VASP, with no result: 2,062 s on 32 vCPUs (AMD EPYC).", "r²SCAN+rVV10 band edges and Berry phase of a crystal that repeats the film's middle in VASP, 3 runs (12 atoms): 73 to 84 s each on 32 vCPUs (AMD EPYC).", "TASK single point of a capacitor in VASP, 2 runs (112 to 114 atoms): 727 to 2,112 s each on 32 vCPUs (AMD EPYC, Intel Xeon)."]}